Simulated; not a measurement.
{"formula": "TlBaSCl", "space_group": "R3m", "property": "spin–orbit splittings at the band edges", "method": {"name": "r²SCAN with spin–orbit coupling", "program": "dft", "known_error": "In our tests on 11 semiconductors with no atom heavier than tellurium, r²SCAN's split-off energies were typically 5% under the measured ones (in Carrier and Wei, arXiv:cond-mat/0403409), while its gaps are usually too narrow, and its spin splittings have had only one test against measurement (Sakano et al., arXiv:1205.3005)."}, "notes": ["The bands, and so the gap, were made self-consistent with spin–orbit coupling, with no atom moved.", "Coordinates of k are in the reciprocal axes of the conventional cell.", "The remaining notes are on the crystal's structure and ground state.", "Without spin–orbit coupling, the gap in r²SCAN+rVV10 of a halide of Tl or Pb is typically about 10% too narrow.", "With spin–orbit coupling a gap in r²SCAN+rVV10 is usually too narrow, so it needn't be nearer the real one than the gap without."], "values": {"r²SCAN_gap_without_the_coupling_eV": 3.07, "r²SCAN_gap_with_the_coupling_eV": 2.92, "valence_top_at": "zone-boundary point k = (0, 0, 1.5)", "conduction_bottom_at": "zone-boundary point k = (0, 0, 1.5)", "valence_spin_splitting_meV": 0, "valence_spin_splitting_coefficient_α_eV_Å": 0.08, "conduction_spin_splitting_meV": 0, "conduction_spin_splitting_coefficient_α_eV_Å": 0.09}, "structure": {"cell": {"a": 4.478, "c": 23.009}, "sites": [["Tl", "3a", 0, 0, 0], ["Ba", "3a", 0, 0, 0.1861], ["S", "3a", 0, 0, 0.5933], ["Cl", "3a", 0, 0, 0.7784]], "relaxed_in": "r²SCAN+rVV10", "starting_structure": "a calculated one from the Alexandria database"}, "ground_state": {"method": "r²SCAN+rVV10", "program": "dft", "energy_above_hull_meV_per_atom": 80, "magnetic_order": "none"}, "notes_on_the_results": {"notes": ["Without the coupling, neither edge is a threefold level that lies clear of the other bands, so no split-off energy is given.", "Spins at the valence edge: the band's two branches lie within 1 meV of each other. Near the zone-boundary point k = (0, 0, 1.5) they part by 2αk, with a linear coefficient α of 0.08 eV Å across [0 0 1] and next to nothing along it. The spins circle round the point at right angles to k, in Rashba's pattern. Their component along any one axis makes up at most 50% of their squared length, with each direction of k weighted by its splitting squared. Rashba's pattern makes up 100% of the spins' squared length, with the same weights.", "Spins at the conduction edge: the band's two branches lie within 1 meV of each other. Near the zone-boundary point k = (0, 0, 1.5) they part by 2αk, with a linear coefficient α of 0.09 eV Å across [0 0 1] and next to nothing along it. The spins circle round the point at right angles to k, in Rashba's pattern. Their component along any one axis makes up at most 50% of their squared length, with each direction of k weighted by its splitting squared. Rashba's pattern makes up 100% of the spins' squared length, with the same weights."]}, "run_times": {"this_property": ["r²SCAN single point, 2 runs (4 atoms): 6 s (338 k-points) and 7 s (64 k-points) on 4 vCPUs (Intel Xeon).", "r²SCAN single point with band energies, 2 runs (4 atoms, 64 k-points): 6 s (bands at 3 k-points) and 9 s (bands at 50 k-points) on 4 vCPUs (Intel Xeon).", "r²SCAN+SOC single point with band energies (4 atoms, 64 k-points, with a search for the band edges over many further k-points): 13 s on 16 vCPUs (Intel Xeon).", "Together these used 5.3 vCPU-minutes."]}}